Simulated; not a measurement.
{"formula": "TiCuGa", "space_group": "Cmcm", "property": "orbital make-up of the electronic states", "method": {"name": "r²SCAN, with Löwdin's projections of the states", "program": "our DFT code", "known_error": "In our tests on 61 crystals, our DFT code and VASP agreed within 0.05 eV on a centre and 1 point on a share nine times in ten, but another choice of orbitals often changes a share by 10 to 60% of itself, and typically moves a centre by 0.1 eV, or by 0.3 for an early metal's d and 0.7 for a metal's p."}, "notes": ["Our DFT code projects the states on free atoms' orbitals, made orthogonal by Löwdin's method, and our own script averages over energy, so counts and shares are approximate.", "A shell's centre is the mean energy of the middle 80% of its filled states, over all its element's atoms, and its marks are the means around their 10% and 90% points. Its count includes its share of the bonds, so a formally empty shell has one too.", "Energies are from the Fermi level, and states are counted down to −12 eV, or −17 for Ti 3d, Ga 4s and Ga 4p. A shell may have gaps between its marks, so its centre is a mean and needn't be a level. Weight in a distant band can pull a mark far out, and the centre too.", "Densities of states are of both spins, and are converged to about 5%, except beside narrow peaks and in dips. Those at the Fermi level are averaged over about 0.1 eV, so beside a steep edge they take in its tail.", "The rest of the states lies in shells that aren't named, such as most elements' outer s, or in no orbital, as between the atoms. Most metals' empty p shells aren't projected on, so their neighbours' counts and shares take in part of that weight."], "caution": "The crystal's structure or ground state is in some doubt; see the notes after the results.", "values": {"filled_shells": {"Ti 3d": {"electrons_per_atom": 3.0, "centre_eV": -1.75, "lower_mark_eV": -5.1, "upper_mark_eV": -0.3}, "Cu 3d": {"electrons_per_atom": 9.7, "centre_eV": -3.8, "lower_mark_eV": -4.7, "upper_mark_eV": -2.7}, "Ga 4s": {"electrons_per_atom": 1.2, "centre_eV": -7.2, "lower_mark_eV": -9.4, "upper_mark_eV": -2.8}, "Ga 4p": {"electrons_per_atom": 2.7, "centre_eV": -3.36, "lower_mark_eV": -7.0, "upper_mark_eV": -1.0}}, "states_at_the_fermi_level_per_eV_per_atom": 0.41, "mean_states_per_eV_per_atom_in_ranges_from_the_fermi_level": {"−1.5 to 0 eV": 0.59, "−0.3 to 0 eV": 0.44, "0 to 0.3 eV": 0.47, "0 to 1.5 eV": 0.59}, "shares_at_the_fermi_level_percent": {"Ti 3d": 72, "Ga 4p": 12, "Cu 3d": 6, "Ga 4s": 1, "the rest": 8}, "states_at_the_fermi_level_per_eV_per_atom_of_its_element": {"Ti 3d": 0.89, "Cu 3d": 0.079, "Ga 4s": 0.011, "Ga 4p": 0.15}}, "structure": {"cell": {"a": 3.923, "b": 10.912, "c": 3.945}, "sites": [["Ti", "4c", 0, 0.0908, 0.25], ["Cu", "4c", 0, 0.7511, 0.25], ["Ga", "4c", 0, 0.4027, 0.25]], "relaxed_in": "r²SCAN", "starting_structure": "a calculated one from the Alexandria database"}, "ground_state": {"method": "r²SCAN", "program": "our DFT code", "energy_above_hull_meV_per_atom": 45, "magnetic_order": "none"}, "notes_on_the_results": {"notes": ["Within 1.5 eV of the Fermi level the density of states, per eV and atom and averaged over about 0.1 eV, is highest (1.34) at the upper end of that range. Within 1.5 eV of the Fermi level it is lowest (0.41) at −0.05 eV.", "The remaining notes are on the crystal's structure and ground state.", "The crystal lies 45 meV per atom above another structure of this formula, one built by analogy with a form of HfCuGa, in space group P6_3/mmc."]}, "run_times": {"this_property": ["Our DFT code, r²SCAN single point with density of states (6 atoms, 900 k-points, 5,508-point k-mesh for the density of states): 23 s on 16 vCPUs (Intel Xeon)."]}}